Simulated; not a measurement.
{"formula": "Y4IrAg3", "space_group": "R-3m", "property": "electric field gradients and quadrupole couplings", "method": {"name": "r²SCAN", "program": "dft", "known_error": "These runs use's own PAW data, which differ from the ground state's."}, "notes": ["The gradients are for atoms at rest. Vzz is the tensor's principal value of largest size. A coupling is the size of eQVzz/h, for the isotope's tabulated quadrupole moment Q (Stone, IAEA, INDC(NDS)-0833, 2021). A site's number counts its element's sites in the structure's order.", "Spin–orbit coupling is left out, which can move the gradients at and beside Ir. In our tests it moved some heavy elements' by next to nothing, and Bi's in Bi₂Se₃ by over half."], "caution": "Some of these results are doubtful; see the notes after them.", "structure": {"cell": {"a": 5.056, "c": 24.624}, "sites": [["Y", "6c", 0, 0, 0.1181], ["Y", "6c", 0, 0, 0.3693], ["Ir", "3a", 0, 0, 0], ["Ag", "3b", 0, 0, 0.5], ["Ag", "6c", 0, 0, 0.2444]], "relaxed_in": "r²SCAN", "starting_structure": "a guess, made by putting other elements into another crystal's structure, and relaxing or resizing it with learned potentials"}, "values": {"sites": {"Y1": {"Vzz_1e21_V_per_m2": -2.54, "asymmetry": 0.0}, "Y2": {"Vzz_1e21_V_per_m2": 2.1, "asymmetry": 0.0}, "Ir": {"Vzz_1e21_V_per_m2": 9.55, "asymmetry": 0.0, "Vzz_axis": "along c (towards a neighbouring Y)", "isotope": "191Ir", "quadrupole_coupling_size_MHz": 189, "highest_NQR_line_MHz": 94.3}, "Ag1": {"Vzz_1e21_V_per_m2": -2.2, "asymmetry": 0.0}, "Ag2": {"Vzz_1e21_V_per_m2": -0.62, "asymmetry": 0.0}}}, "ground_state": {"method": "r²SCAN", "program": "dft", "energy_above_hull_meV_per_atom": 0, "magnetic_order": "none"}, "notes_on_the_results": {"notes": ["By Löwdin's projections in the DFT code, Ir's d orbitals hold 8.15 electrons, and dxy + dx²−y² − (dxz + dyz)/2 − dz² is +0.04, with z along the axis of Vzz. These counts move charge from anions to cations, so they compare only between sites with like neighbours, and to about 0.03 electron. A positive imbalance makes Vzz more positive, but uneven p orbitals, which aren't counted, often outweigh it.", "The gradient at Ir is less sure than the known error says.", "At Y1, Y2, Ag1 and Ag2, a coarser mesh of k-points may change the gradient by up to a quarter, or by 0.04 × 10²¹ V/m² where it is small."]}, "run_times": {"this_property": ["r²SCAN single point with electric field gradients (8 atoms, 2,048 k-points): 2.0 min on 4 vCPUs (Intel Xeon).", "r²SCAN single point with electric field gradients on a coarser k-mesh as a check (8 atoms, 1,323 k-points): 28 s on 4 vCPUs (Intel Xeon).", "r²SCAN single point (8 atoms, 500 k-points): 13 s on 4 vCPUs (AMD EPYC).", "Together these used 11 vCPU-minutes."]}}